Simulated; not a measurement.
{"formula": "BiNi2Te3", "space_group": "R-3m", "property": "orbital make-up of the electronic states", "method": {"name": "r²SCAN+rVV10, with Löwdin's projections of the states", "program": "our DFT code", "known_error": "In our tests on 61 crystals, our DFT code and VASP agreed within 0.05 eV on a centre and 1 point on a share nine times in ten, but another choice of orbitals often changes a share by 10 to 60% of itself, and typically moves a centre by 0.1 eV, or by 0.3 for an early metal's d and 0.7 for a metal's p."}, "notes": ["Our DFT code projects the states on free atoms' orbitals, made orthogonal by Löwdin's method, and our own script averages over energy, so counts and shares are approximate.", "A shell's centre is the mean energy of the middle 80% of its filled states, over all its element's atoms, and its marks are the means around their 10% and 90% points. Its count includes its share of the bonds, so a formally empty shell has one too.", "Energies are from the Fermi level, and states are counted down to −12 eV, or −17 for Bi 6s, Bi 6p, Te 5s and Te 5p. A shell may have gaps between its marks, so its centre is a mean and needn't be a level. Weight in a distant band can pull a mark far out, and the centre too.", "Densities of states are of both spins, and are converged to about 5%, except beside narrow peaks and in dips. Those at the Fermi level are averaged over about 0.1 eV, so beside a steep edge they take in its tail.", "The rest of the states lies in shells that aren't named, such as most elements' outer s, or in no orbital, as between the atoms. Most metals' empty p shells aren't projected on, so their neighbours' counts and shares take in part of that weight.", "These states are calculated without spin–orbit coupling, which would split Bi 6p and Te 5p."], "values": {"filled_shells": {"Bi 6s": {"electrons_per_atom": 1.9, "centre_eV": -11.06, "lower_mark_eV": -12.3, "upper_mark_eV": -7.2}, "Bi 6p": {"electrons_per_atom": 3.1, "centre_eV": -2.83, "lower_mark_eV": -6.4, "upper_mark_eV": -0.4}, "Ni 3d": {"electrons_per_atom": 8.8, "centre_eV": -2.57, "lower_mark_eV": -4.0, "upper_mark_eV": -1.6}, "Te 5s": {"electrons_per_atom": 1.9, "centre_eV": -11.84, "lower_mark_eV": -13.2, "upper_mark_eV": -7.6}, "Te 5p": {"electrons_per_atom": 4.2, "centre_eV": -3.62, "lower_mark_eV": -5.8, "upper_mark_eV": -1.1}}, "states_at_the_fermi_level_per_eV_per_atom": 0.46, "mean_states_per_eV_per_atom_in_ranges_from_the_fermi_level": {"−1.5 to 0 eV": 0.51, "−0.3 to 0 eV": 0.42, "0 to 0.3 eV": 0.53, "0 to 1.5 eV": 0.65}, "shares_at_the_fermi_level_percent": {"Te 5p": 41, "Ni 3d": 26, "Bi 6p": 25, "Te 5s": 2, "the rest": 6}, "states_at_the_fermi_level_per_eV_per_atom_of_its_element": {"Bi 6s": 0.01, "Bi 6p": 0.69, "Ni 3d": 0.37, "Te 5s": 0.017, "Te 5p": 0.37}}, "structure": {"cell": {"a": 7.496, "c": 17.69}, "sites": [["Bi", "6c", 0, 0, 0.2439], ["Ni", "3a", 0, 0, 0], ["Ni", "9e", 0.5, 0, 0], ["Te", "18h", 0.1651, 0.8349, 0.5916]], "relaxed_in": "r²SCAN+rVV10", "starting_structure": "a calculated one from the Alexandria database"}, "ground_state": {"method": "r²SCAN+rVV10", "program": "our DFT code", "energy_above_hull_meV_per_atom": 49, "magnetic_order": "none"}, "notes_on_the_results": {"notes": ["Within 1.5 eV of the Fermi level the density of states, per eV and atom and averaged over about 0.1 eV, is highest (1.04) at the lower end of that range. Within 1.5 eV of the Fermi level it is lowest (0.32) at −0.55 eV.", "The remaining notes are on the crystal's structure and ground state.", "The crystal lies 49 meV per atom above another structure of this formula, one built by analogy with a form of Ni₂Te₃Se, in space group C2/m."]}, "run_times": {"this_property": ["Our DFT code, r²SCAN+rVV10 single point with density of states (12 atoms, 6×6×6 k-mesh, 11×11×11 k-mesh for the density of states): 19 s on 16 vCPUs (AMD EPYC)."]}}